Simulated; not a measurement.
{"formula": "MgCrO4", "space_group": "C2/m", "property": "spin–orbit splittings at the band edges", "method": {"name": "r²SCAN with spin–orbit coupling", "program": "dft", "known_error": "In our tests on 11 semiconductors with no atom heavier than tellurium, r²SCAN's split-off energies were typically 5% under the measured ones (in Carrier and Wei, arXiv:cond-mat/0403409), while its gaps are usually too narrow, and its spin splittings have had only one test against measurement (Sakano et al., arXiv:1205.3005)."}, "notes": ["The bands, and so the gap, were made self-consistent with spin–orbit coupling, with no atom moved.", "The crystal has an inversion, which with time reversal keeps every level twofold, so no band's spins are split.", "The remaining notes are on the crystal's structure and ground state.", "A real form can lie above another if it is made at high pressure or temperature. DFT can also misrank two forms, as r²SCAN puts rutile above anatase, and hcp Co above bcc.", "In a chromate or an alkali metal's vanadate, the gap in r²SCAN can be too wide, as four were by 15 to 23% in our tests."], "values": {"r²SCAN_gap_without_the_coupling_eV": 2.64, "r²SCAN_gap_with_the_coupling_eV": 2.64, "valence_top_at": "Γ", "conduction_bottom_at": "Γ", "valence_spin_splitting_meV": 0, "valence_spin_splitting_coefficient_α_eV_Å": 0, "conduction_spin_splitting_meV": 0, "conduction_spin_splitting_coefficient_α_eV_Å": 0}, "structure": {"cell": {"a": 9.92, "b": 9.125, "c": 6.743, "beta": 103.89}, "sites": [["Mg", "4g", 0, 0.1806, 0], ["Mg", "4i", 0.2043, 0, 0.3641], ["Cr", "4h", 0, 0.2551, 0.5], ["Cr", "4i", 0.2754, 0, 0.9108], ["O", "4i", 0.143, 0, 0.0373], ["O", "4i", 0.2135, 0, 0.6667], ["O", "8j", 0.0441, 0.1556, 0.3167], ["O", "8j", 0.133, 0.3533, 0.6038], ["O", "8j", 0.136, 0.3524, 0.0233]], "relaxed_in": "r²SCAN", "starting_structure": "a calculated one from the Materials Project"}, "ground_state": {"method": "r²SCAN", "program": "dft", "energy_above_hull_meV_per_atom": 14, "magnetic_order": "none"}, "notes_on_the_results": {"notes": ["Without the coupling, neither edge is a threefold level that lies clear of the other bands, so no split-off energy is given.", "The remaining notes are on the crystal's structure and ground state.", "The crystal lies 14 meV per atom above another structure of this formula, one from the Materials Project in space group Cmcm."]}, "run_times": {"this_property": ["r²SCAN+SOC single point with band energies (24 atoms, 36 k-points, with a search for the band edges over many further k-points): 14 s on 16 vCPUs (AMD EPYC)."]}}